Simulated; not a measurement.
{"material": "amorphous SiO₂/largely crystalline HfO₂ with an oxide layer of 75% B and 25% Tm", "family": "dipole layers between amorphous silica and largely crystalline hafnia", "design": {"dopant": "Tm", "codopant": "B", "share": 75}, "added_cations_1e14_per_cm2": {"B": 5.44, "Tm": 1.81}, "method": "Learned potentials made this structure. NEP89 quenched the two films, and PET-MAD relaxed them, and then, with every mass set to 25 u, melted the middle of the stack at 5000 K, held it at 3200 K for 4.5 ps, cooled it to 1400 K in 9 ps and then to 100 K, and relaxed it. r²SCAN in our DFT code at 500 eV (PAW, Γ point, dipole correction) then relaxed it for up to 12 steps, towards 0.12 eV/Å. Atoms tagged 0 stayed where the potentials put them, and those tagged 2 moved as one body. The undoped stacks' and crystalline oxides' values were calculated beforehand in our DFT code, with the same PAW files. A threshold shift is the vacuum step of a blank, which is the same stack with a layer of HfO₂, less this stack's. The learned potential is poor for open 4f shells, so it melted Lu in place of Tm, and only the DFT relaxation tells the two apart. There Tm is trivalent, with its 4f electrons held in the core, so their levels are left out of the gap.", "check_against_measurements": "This method missed its check: for six elements, differences between mean shifts were 0.32 V off, where 0.25 was allowed and predicting no change gives 0.44. That supports a large change's direction, and not its size. The other quantities are unchecked. No measured shift was compared for B. No measured shift was compared for Tm.", "limits": "There is no silicon channel, gate metal or fixed charge, and the layer was put at the interface by hand. The potentials have no explicit long-range electrostatics. PET-MAD's energies favour large dipoles more than r²SCAN's do, so it probably exaggerates differences between layers. The slab's free faces can set its gap. The melt's height is fixed by an assumed volume for each oxide, which the added thickness mostly repeats.", "note": "This is one small glass. Its step scatters from glass to glass by 0.6 to 1.2 V, depending on the layer, so only the mean of many is a prediction. A state's shares are as our DFT code divides it among the atoms, and another division would give other shares.", "caution": "Some of these results are doubtful; see the notes after them.", "zero_of_the_shifts": "The blank only adds HfO₂ to HfO₂, which should shift nothing, yet its vacuum step lies 0.26 ± 0.05 V from that of the stack with no layer, for an unknown cause. So the zero of these shifts is unsure by about that much, and those from the blank were mostly more negative than the measured ones. This layer's mean shift is negative from the blank and positive from the stack with no layer, so the calculation doesn't show which way it moves a threshold.", "threshold_shift_of_all_cells_V": {"mean": -0.228, "standard_error": 0.086, "cells": 127, "mean_from_the_stack_with_no_layer": 0.036}, "r2SCAN": {"vacuum_step_hafnia_less_silica_eV": -0.407, "slab_gap_eV": 3.998, "highest_filled_state_shares": {"O": 0.95, "Si": 0.0, "Hf": 0.02, "B": 0.02, "Tm": 0.01}, "lowest_empty_state_shares": {"O": 0.66, "Si": 0.29, "Hf": 0.01, "B": 0.01, "Tm": 0.03}, "threshold_shift_V": -0.944, "largest_force_left_eV_per_angstrom": 0.117, "dopants": {"B": {"effective_coordination_number": 2.9, "oxygen_bond_angstrom": 1.375, "share_of_its_oxygens_on_Si": 0.0, "share_of_its_oxygens_on_Hf": 0.67}, "Tm": {"effective_coordination_number": 3.91, "oxygen_bond_angstrom": 2.137, "share_of_its_oxygens_on_Si": 0.12, "share_of_its_oxygens_on_Hf": 0.5}}, "Si_O_Si_bridges": 48, "oxygens_on_one_Si": 0, "O_O_bonds": 0}, "structure_from_the_learned_potentials": {"cell_angstrom": [10.5, 10.5, 29.0], "elements": "O O O O Si O O Si O Si O Si O O O O O Si Si O O Si Si Si O Si O O O Si O O O Si Si O O O Si O Si O O Si O Si O O Si O O O O O Si O O O O O O Si O Si Si O O O Si O O Si O O Hf O O O O O Hf O Hf Hf O O O Hf Hf O Hf Hf O O Hf Hf O O O O O O O O O Hf O O Hf Hf O O O O O O O Hf O O O Hf Hf Hf O Hf Hf O O O Hf O O O Hf O O O Hf O Hf O Hf O B O B B Tm O O O O Tm O O B B O O O O O B", "tags": "11101010110011101010101001111111010100000111000000000001100111001111000111221212221211212222211111112212122121221211212111211122221221122111212211111111111111111111", "positions_angstrom": [[2.284, 5.782, 11.628], [7.708, 8.407, 9.733], [9.82, 2.488, 12.168], [5.884, 2.443, 5.682], [0.686, 1.756, 11.671], [0.564, 1.267, 5.597], [7.216, 1.706, 12.164], [8.22, 1.629, 8.483], [8.632, 6.008, 9.63], [3.545, 5.326, 10.704], [4.979, 0.571, 7.448], [3.121, 4.092, 7.865], [7.558, 6.98, 11.822], [0.419, 9.384, 9.904], [0.813, 8.008, 12.107], [8.508, 2.124, 5.443], [9.031, 9.283, 11.818], [9.2, 8.319, 6.06], [1.362, 8.278, 9.172], [8.0, 7.351, 5.454], [5.764, 0.928, 10.032], [5.835, 0.018, 8.701], [7.662, 8.591, 11.345], [1.862, 1.843, 8.96], [3.276, 1.653, 5.814], [4.267, 7.82, 9.261], [8.465, 2.124, 9.974], [3.138, 4.986, 9.197], [10.052, 5.752, 11.8], [0.885, 6.567, 11.36], [7.926, 4.251, 11.535], [0.844, 6.844, 9.75], [7.012, 6.582, 7.731], [8.526, 5.73, 11.231], [3.934, 6.487, 6.352], [2.879, 8.503, 9.709], [9.583, 1.3, 7.679], [5.411, 6.386, 5.658], [4.66, 1.943, 6.632], [0.157, 7.94, 5.41], [6.974, 6.236, 6.129], [0.674, 0.214, 12.172], [3.2, 1.898, 9.911], [8.35, 2.67, 11.485], [1.915, 0.639, 7.868], [9.534, 1.0, 6.076], [1.792, 3.168, 7.997], [2.84, 7.321, 5.493], [8.152, 7.243, 8.691], [7.395, 0.229, 8.294], [2.162, 9.77, 5.607], [4.149, 7.168, 7.794], [7.429, 4.682, 5.811], [3.195, 5.057, 6.577], [1.643, 8.293, 5.99], [4.598, 1.384, 12.175], [4.559, 6.664, 10.497], [9.048, 9.944, 5.809], [7.467, 2.858, 7.724], [4.85, 5.635, 14.549], [4.136, 3.955, 11.375], [6.012, 0.748, 11.618], [4.41, 3.12, 7.722], [1.981, 0.748, 6.223], [3.54, 2.406, 11.434], [0.666, 1.803, 10.039], [5.334, 9.024, 9.097], [2.083, 2.425, 12.189], [7.337, 3.072, 6.116], [9.196, 7.953, 7.663], [1.437, 8.235, 7.587], [0.128, 9.352, 11.52], [7.873, 7.694, 16.254], [3.998, 6.015, 19.52], [2.218, 0.697, 23.162], [0.466, 7.096, 23.586], [2.558, 1.01, 17.745], [2.222, 9.944, 21.577], [9.193, 8.973, 17.965], [5.719, 9.951, 21.574], [9.217, 0.698, 23.16], [5.719, 7.424, 21.775], [7.526, 7.552, 18.365], [5.718, 0.701, 23.158], [8.789, 1.329, 18.715], [6.374, 0.597, 15.086], [5.718, 2.174, 21.768], [6.448, 9.223, 15.752], [7.469, 8.538, 22.058], [7.469, 4.656, 23.531], [5.718, 5.95, 23.163], [0.47, 3.284, 22.06], [3.97, 4.655, 23.534], [5.569, 3.613, 17.716], [2.354, 4.944, 19.444], [7.44, 2.494, 17.999], [4.648, 8.681, 15.171], [0.152, 3.604, 16.64], [0.126, 9.254, 15.721], [0.347, 3.776, 19.718], [0.468, 4.654, 23.531], [9.219, 7.419, 21.765], [3.924, 0.759, 19.816], [7.472, 7.098, 23.585], [9.369, 6.706, 18.874], [7.469, 3.288, 22.057], [2.218, 7.416, 21.772], [7.436, 3.549, 19.831], [3.967, 8.536, 22.061], [9.482, 10.141, 19.512], [7.469, 9.906, 23.533], [0.467, 9.903, 23.528], [7.281, 6.148, 19.894], [2.218, 2.167, 21.77], [8.65, 4.357, 17.585], [0.584, 8.823, 19.901], [3.966, 7.096, 23.59], [5.533, 9.959, 19.481], [9.22, 2.17, 21.77], [7.435, 9.019, 19.931], [8.529, 0.017, 15.602], [0.186, 7.487, 17.583], [3.968, 3.287, 22.059], [2.273, 10.001, 19.306], [10.157, 5.94, 16.434], [9.034, 4.902, 19.554], [2.218, 5.947, 23.163], [5.718, 4.702, 21.576], [3.968, 1.847, 23.586], [3.97, 9.905, 23.535], [0.843, 2.215, 17.922], [7.467, 1.848, 23.583], [9.216, 9.947, 21.575], [6.095, 9.017, 17.729], [4.082, 2.206, 18.427], [9.219, 4.696, 21.573], [0.468, 1.845, 23.589], [1.443, 6.381, 18.568], [5.648, 5.052, 19.359], [4.109, 3.482, 19.978], [9.218, 5.95, 23.157], [6.172, 6.152, 17.63], [0.469, 8.533, 22.057], [2.221, 4.696, 21.578], [9.855, 4.658, 16.778], [5.942, 1.146, 18.325], [3.457, 8.908, 14.458], [1.515, 9.353, 16.069], [5.146, 7.186, 13.356], [7.733, 5.733, 14.836], [2.398, 9.554, 15.078], [6.435, 9.618, 11.827], [7.708, 2.343, 15.981], [6.135, 4.886, 15.916], [3.944, 8.789, 19.85], [0.033, 0.932, 16.587], [7.66, 7.032, 15.044], [9.882, 10.427, 16.025], [3.448, 8.425, 13.218], [7.016, 7.961, 14.182], [0.686, 0.836, 19.495], [2.492, 3.511, 18.015], [1.773, 8.972, 17.374], [7.572, 1.09, 15.501]]}, "structure_after_r2SCAN": {"cell_angstrom": [10.5, 10.5, 29.0], "elements": "O O O O Si O O Si O Si O Si O O O O O Si Si O O Si Si Si O Si O O O Si O O O Si Si O O O Si O Si O O Si O Si O O Si O O O O O Si O O O O O O Si O Si Si O O O Si O O Si O O Hf O O O O O Hf O Hf Hf O O O Hf Hf O Hf Hf O O Hf Hf O O O O O O O O O Hf O O Hf Hf O O O O O O O Hf O O O Hf Hf Hf O Hf Hf O O O Hf O O O Hf O O O Hf O Hf O Hf O B O B B Tm O O O O Tm O O B B O O O O O B", "tags": "11101010110011101010101001111111010100000111000000000001100111001111000111221212221211212222211111112212122121221211212111211122221221122111212211111111111111111111", "positions_angstrom": [[2.301, 5.773, 11.611], [7.731, 8.419, 9.726], [9.828, 2.495, 12.161], [5.884, 2.443, 5.682], [0.704, 1.777, 11.673], [0.564, 1.267, 5.597], [7.215, 1.748, 12.13], [8.22, 1.629, 8.483], [8.642, 6.014, 9.629], [3.57, 5.329, 10.699], [4.979, 0.571, 7.448], [3.121, 4.092, 7.865], [7.55, 7.002, 11.785], [0.465, 9.412, 9.896], [0.886, 8.04, 12.102], [8.508, 2.124, 5.443], [9.088, 9.299, 11.78], [9.2, 8.319, 6.06], [1.388, 8.289, 9.174], [8.0, 7.351, 5.454], [5.761, 0.952, 10.012], [5.835, 0.018, 8.701], [7.709, 8.629, 11.336], [1.862, 1.843, 8.96], [3.276, 1.653, 5.814], [4.287, 7.816, 9.26], [8.478, 2.14, 9.962], [3.139, 4.978, 9.198], [10.068, 5.805, 11.797], [0.922, 6.591, 11.368], [7.953, 4.272, 11.534], [0.862, 6.863, 9.755], [7.012, 6.582, 7.731], [8.549, 5.752, 11.235], [3.934, 6.487, 6.352], [2.906, 8.51, 9.704], [9.583, 1.3, 7.679], [5.411, 6.386, 5.658], [4.66, 1.943, 6.632], [0.157, 7.94, 5.41], [6.974, 6.236, 6.129], [0.715, 0.238, 12.172], [3.201, 1.898, 9.906], [8.367, 2.69, 11.471], [1.915, 0.639, 7.868], [9.534, 1.0, 6.076], [1.792, 3.168, 7.997], [2.84, 7.321, 5.493], [8.152, 7.243, 8.691], [7.395, 0.229, 8.294], [2.162, 9.77, 5.607], [4.149, 7.168, 7.794], [7.429, 4.682, 5.811], [3.195, 5.057, 6.577], [1.643, 8.293, 5.99], [4.601, 1.386, 12.161], [4.594, 6.648, 10.45], [9.048, 9.944, 5.809], [7.467, 2.858, 7.724], [5.384, 5.755, 14.45], [4.164, 3.952, 11.353], [6.019, 0.78, 11.596], [4.41, 3.12, 7.722], [1.981, 0.748, 6.223], [3.547, 2.417, 11.427], [0.67, 1.815, 10.038], [5.353, 9.02, 9.085], [2.094, 2.461, 12.178], [7.337, 3.072, 6.116], [9.196, 7.953, 7.663], [1.437, 8.235, 7.587], [0.186, 9.376, 11.514], [8.304, 8.092, 16.062], [4.428, 6.415, 19.287], [2.643, 1.132, 22.975], [0.891, 7.53, 23.4], [2.988, 1.399, 17.548], [2.647, 10.378, 21.391], [9.618, 9.404, 17.765], [6.144, 10.386, 21.388], [9.642, 1.133, 22.973], [6.144, 7.858, 21.588], [7.942, 7.946, 18.176], [6.143, 1.135, 22.972], [9.312, 1.777, 18.507], [6.726, 0.958, 14.969], [6.143, 2.608, 21.582], [6.823, 9.567, 15.561], [7.895, 8.972, 21.871], [7.894, 5.09, 23.345], [6.143, 6.385, 22.976], [0.895, 3.718, 21.873], [4.395, 5.089, 23.348], [6.011, 3.982, 17.56], [2.788, 5.336, 19.261], [7.884, 2.88, 17.87], [5.052, 8.981, 14.914], [0.557, 4.015, 16.474], [0.509, 9.687, 15.477], [0.762, 4.188, 19.539], [0.894, 5.088, 23.345], [9.644, 7.854, 21.579], [4.35, 1.166, 19.62], [7.897, 7.532, 23.398], [9.783, 7.134, 18.719], [7.894, 3.722, 21.871], [2.644, 7.851, 21.585], [7.88, 3.956, 19.654], [4.392, 8.97, 21.875], [9.909, 10.548, 19.326], [7.894, 10.34, 23.346], [0.892, 10.337, 23.342], [7.701, 6.564, 19.712], [2.644, 2.601, 21.584], [9.042, 4.782, 17.388], [1.001, 9.235, 19.687], [4.392, 7.531, 23.403], [5.958, 10.353, 19.304], [9.645, 2.604, 21.584], [7.868, 9.446, 19.736], [8.908, 0.44, 15.428], [0.62, 7.898, 17.456], [4.393, 3.721, 21.873], [2.703, 10.418, 19.102], [10.586, 6.364, 16.293], [9.471, 5.321, 19.372], [2.643, 6.381, 22.977], [6.143, 5.136, 21.39], [4.393, 2.281, 23.399], [4.395, 10.339, 23.348], [1.25, 2.604, 17.736], [7.892, 2.282, 23.397], [9.641, 10.381, 21.388], [6.486, 9.392, 17.534], [4.508, 2.609, 18.242], [9.644, 5.131, 21.387], [0.894, 2.279, 23.403], [1.85, 6.78, 18.442], [6.074, 5.454, 19.167], [4.54, 3.888, 19.789], [9.643, 6.384, 22.971], [6.66, 6.504, 17.422], [0.894, 8.967, 21.87], [2.646, 5.13, 21.392], [10.272, 5.078, 16.608], [6.42, 1.536, 18.207], [3.798, 9.07, 14.265], [1.89, 9.721, 15.832], [5.548, 7.336, 13.283], [8.27, 6.134, 14.621], [2.793, 9.822, 14.842], [6.471, 9.659, 11.78], [8.038, 2.755, 15.808], [6.784, 5.117, 15.771], [4.361, 9.203, 19.66], [0.44, 1.338, 16.38], [8.127, 7.424, 14.853], [10.277, 10.84, 15.82], [3.707, 8.389, 13.124], [7.438, 8.321, 13.986], [1.13, 1.242, 19.315], [2.908, 3.892, 17.85], [2.157, 9.383, 17.147], [7.926, 1.479, 15.358]]}, "notes_on_the_results": {"known_limit": "Where our DFT code holds a lanthanide's 4f shell in the core, it uses pslibrary's PAW files with an added f projector. That projector was set by agreement with VASP, so a repeat in VASP isn't wholly independent. "}, "run_times": ["melt and quench of 2 cells with the learned potential PET-MAD, 64 runs (164 atoms): 2,099 to 4,952 s each on 4 vCPUs (AMD EPYC, Intel Xeon).", "r²SCAN relaxation in our DFT code, 128 runs (164 atoms): 104 to 811 s each on 16 vCPUs (AMD EPYC, Intel Xeon).", "HSE06 single point in our DFT code, 4 runs (164 atoms): 453 to 1,046 s each on 16 vCPUs (AMD EPYC, Intel Xeon)."]}